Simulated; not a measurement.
{"formula": "BaEu2V2O8", "space_group": "R-3m", "property": "band gap", "method": {"name": "HSE06, without phonons or spin–orbit coupling", "program": "our DFT code", "known_error": "In our tests on three rock-salt chalcogenides of divalent europium, HSE06's gap was 1 to 1.5 eV narrower than the measured one, and we have no test on its other compounds."}, "notes": ["The least direct gap is taken within one spin.", "With divalent europium this gap depends on the code: VASP's is usually about 0.3 eV narrower than our DFT code's.", "HSE06 with spin–orbit coupling isn't set up here for magnets.", "Coordinates of k are in the reciprocal axes of the conventional cell.", "The remaining notes are on the crystal's structure and ground state.", "r²SCAN can make the volume of a compound of divalent Eu 5% too small.", "r²SCAN puts europium's filled 4f states too high, so the real gap may be much wider than r²SCAN's.", "r²SCAN can choose the wrong magnetic order, or give one to a crystal that really has none."], "caution": "The crystal's structure or ground state is in some doubt; see the notes after the results.", "values": {"band_gap_eV": 1.83, "gap_type": "indirect", "valence_top_at": "zone-boundary point k = (0, 0, 1.5)", "conduction_bottom_at": "zone-boundary point k = (0.5, 0, 0.5)", "least_direct_gap_eV": 1.88, "least_direct_gap_at": "zone-boundary point k = (0.5, 0, 0.5)", "band_gap_with_spin_orbit_eV": null}, "structure": {"cell": {"a": 5.615, "c": 20.247}, "sites": [["Ba", "3a", 0, 0, 0], ["Eu", "6c", 0, 0, 0.2027], ["V", "6c", 0, 0, 0.4092], ["O", "6c", 0, 0, 0.3244], ["O", "18h", 0.168, 0.832, 0.1059]], "relaxed_in": "r²SCAN", "starting_structure": "a calculated one from the Open Quantum Materials Database"}, "ground_state": {"method": "r²SCAN", "program": "our DFT code", "energy_above_hull_meV_per_atom": 18, "band_gap_eV": 0.39, "magnetic_order": "ferromagnetic"}, "notes_on_the_results": {"notes": ["Both edges belong to the majority spin.", "The remaining notes are on the crystal's structure and ground state.", "Going by its formulas, the lowest mixture of competing phases holds more trivalent Eu than the crystal does. r²SCAN binds that ion too weakly, and so puts the crystal too low against that mixture."]}, "run_times": {"this_property": ["Our DFT code, HSE06 single point with band energies (13 atoms, 49 k-points, bands at 5 k-points, spin-polarised): 55 s on 16 vCPUs (Intel Xeon)."]}}